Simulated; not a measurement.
{"material": "amorphous SiO₂/largely crystalline HfO₂ with an oxide layer of 75% Ca and 25% In", "family": "dipole layers between amorphous silica and largely crystalline hafnia", "design": {"dopant": "In", "codopant": "Ca", "share": 75}, "added_cations_1e14_per_cm2": {"Ca": 5.44, "In": 1.81}, "method": "Learned potentials made this structure. NEP89 quenched the two films, and PET-MAD relaxed them, and then, with every mass set to 25 u, melted the middle of the stack at 5000 K, held it at 3200 K for 4.5 ps, cooled it to 1400 K in 9 ps and then to 100 K, and relaxed it. r²SCAN at 500 eV (PAW, Γ point, dipole correction) then relaxed it for up to 12 steps, towards 0.12 eV/Å. Atoms tagged 0 stayed where the potentials put them, and those tagged 2 moved as one body. The undoped stacks' and crystalline oxides' values were calculated beforehand in the DFT code, with the same PAW files. A threshold shift is the vacuum step of a blank, which is the same stack with a layer of HfO₂, less this stack's.", "check_against_measurements": "This method missed its check: for six elements, differences between mean shifts were 0.32 V off, where 0.25 was allowed and predicting no change gives 0.44. That supports a large change's direction, and not its size. The other quantities are unchecked. No measured shift was compared for Ca. No measured shift was compared for In.", "limits": "There is no silicon channel, gate metal or fixed charge, and the layer was put at the interface by hand. The potentials have no explicit long-range electrostatics. PET-MAD's energies favour large dipoles more than r²SCAN's do, so it probably exaggerates differences between layers. The slab's free faces can set its gap. The melt's height is fixed by an assumed volume for each oxide, which the added thickness mostly repeats.", "note": "This is one small glass. Its step scatters from glass to glass by 0.6 to 1.2 V, depending on the layer, so only the mean of many is a prediction. A state's shares are as the DFT code divides it among the atoms, and another division would give other shares.", "zero_of_the_shifts": "The blank only adds HfO₂ to HfO₂, which should shift nothing, yet its vacuum step lies 0.26 ± 0.05 V from that of the stack with no layer, for an unknown cause. So the zero of these shifts is unsure by about that much, and those from the blank were mostly more negative than the measured ones.", "threshold_shift_of_all_cells_V": {"mean": -0.703, "standard_error": 0.071, "cells": 127, "mean_from_the_stack_with_no_layer": -0.442}, "r2SCAN": {"vacuum_step_hafnia_less_silica_eV": -0.776, "slab_gap_eV": 3.309, "highest_filled_state_shares": {"O": 0.95, "Si": 0.0, "Hf": 0.04, "Ca": 0.0, "In": 0.0}, "lowest_empty_state_shares": {"O": 0.55, "Si": 0.05, "Hf": 0.08, "Ca": 0.05, "In": 0.26}, "threshold_shift_V": -0.898, "largest_force_left_eV_per_angstrom": 0.119, "dopants": {"Ca": {"effective_coordination_number": 4.72, "oxygen_bond_angstrom": 2.338, "share_of_its_oxygens_on_Si": 0.54, "share_of_its_oxygens_on_Hf": 0.5}, "In": {"effective_coordination_number": 4.85, "oxygen_bond_angstrom": 2.152, "share_of_its_oxygens_on_Si": 0.55, "share_of_its_oxygens_on_Hf": 0.45}}, "Si_O_Si_bridges": 42, "oxygens_on_one_Si": 12, "O_O_bonds": 0}, "structure_from_the_learned_potentials": {"cell_angstrom": [10.5, 10.5, 29.0], "elements": "O O O Si O O O Si Si Si O O O O Si O O O O O O O O O O Si Si O O O Si Si O Si O O Si O O O Si Si Si O Si O O Si O O O O O O O O Si O Si O O Si Si O Si O Si Si O Si O O O Hf O O Hf O O Hf O O O Hf O O Hf Hf Hf O O Hf Hf O O O Hf Hf O O O O O O O Hf O Hf Hf Hf O O O O O O O Hf O O Hf O O Hf O Hf O O O Hf Hf O Hf O O O O O O O O Hf Hf O O Ca O O O O Ca Ca O In Ca In O Ca O O Ca", "tags": "10011101101011011000001010011010111000100000101001110010001011000011011122122111111212222111221121222212211112121222111122112111111121211222212111111111111111111", "positions_angstrom": [[5.4, 4.236, 15.426], [8.244, 7.063, 5.303], [1.873, 1.411, 7.122], [2.263, 4.53, 10.827], [1.854, 4.409, 12.36], [2.324, 6.062, 10.257], [1.326, 9.439, 7.391], [7.525, 6.195, 11.038], [10.411, 3.027, 9.612], [7.905, 9.722, 8.598], [9.623, 4.163, 13.211], [9.821, 8.393, 6.581], [6.71, 7.555, 11.533], [2.304, 1.49, 14.137], [4.308, 3.884, 6.511], [1.342, 0.136, 12.029], [6.911, 4.906, 11.894], [9.495, 9.501, 8.928], [7.973, 9.884, 5.387], [5.726, 4.216, 5.788], [7.394, 2.097, 5.655], [3.8, 10.243, 7.616], [10.158, 1.656, 13.468], [7.485, 3.846, 7.704], [7.348, 5.867, 9.47], [7.238, 3.66, 6.092], [0.405, 1.994, 6.871], [1.397, 3.616, 9.78], [9.084, 6.512, 11.319], [1.698, 5.361, 7.858], [5.773, 5.596, 16.306], [2.68, 9.256, 8.239], [3.781, 3.958, 10.698], [2.006, 9.276, 11.405], [10.136, 2.3, 11.015], [7.784, 0.582, 7.717], [1.443, 4.853, 6.327], [3.001, 4.612, 5.817], [6.012, 3.033, 10.156], [8.394, 4.509, 5.313], [8.338, 4.94, 8.562], [3.43, 1.327, 7.512], [1.965, 6.646, 8.797], [0.536, 7.417, 8.854], [7.337, 9.144, 11.556], [4.382, 4.26, 8.115], [9.32, 4.226, 9.6], [0.031, 8.687, 7.984], [7.431, 8.528, 7.56], [2.374, 9.577, 9.819], [3.218, 8.765, 12.282], [6.448, 9.975, 12.59], [0.649, 3.451, 6.235], [0.347, 5.81, 5.524], [7.179, 9.709, 10.036], [4.195, 2.248, 6.424], [9.213, 5.822, 5.839], [9.158, 5.789, 7.466], [6.509, 3.261, 11.692], [9.852, 1.128, 5.991], [6.243, 4.734, 17.647], [1.043, 0.686, 13.526], [8.248, 0.815, 6.164], [3.086, 7.684, 8.178], [8.273, 8.459, 6.144], [10.147, 2.132, 8.267], [9.91, 7.708, 12.093], [4.526, 3.28, 9.439], [3.798, 1.894, 8.984], [9.53, 2.735, 12.441], [0.772, 8.17, 11.419], [5.58, 2.759, 12.898], [9.081, 0.989, 21.421], [5.157, 9.826, 22.122], [4.534, 6.535, 16.826], [3.883, 2.683, 23.32], [5.356, 6.147, 21.81], [8.857, 8.972, 12.1], [9.426, 7.799, 20.958], [3.738, 3.941, 19.096], [0.588, 6.09, 19.648], [0.361, 5.812, 16.316], [9.816, 8.244, 17.772], [2.777, 7.709, 23.066], [8.672, 5.737, 18.606], [0.989, 4.359, 21.627], [5.25, 2.613, 21.779], [7.71, 0.947, 22.958], [0.319, 6.356, 21.609], [5.082, 9.551, 20.032], [0.35, 3.076, 17.309], [8.374, 1.203, 19.315], [2.536, 4.362, 22.929], [3.338, 9.664, 23.515], [8.664, 3.943, 21.036], [7.152, 6.798, 20.663], [10.418, 2.558, 21.886], [4.547, 0.847, 19.062], [5.956, 8.095, 22.611], [6.805, 5.934, 23.307], [3.743, 4.266, 21.284], [6.271, 4.332, 21.402], [5.353, 2.726, 19.752], [8.671, 9.468, 22.92], [1.082, 8.304, 22.157], [2.503, 6.362, 16.55], [10.231, 2.349, 19.852], [6.128, 9.737, 16.526], [0.102, 4.948, 18.067], [7.932, 7.568, 22.481], [6.571, 8.21, 18.031], [9.079, 2.616, 23.439], [9.523, 0.748, 17.879], [1.406, 2.692, 23.492], [1.507, 6.118, 23.37], [1.061, 0.7, 21.951], [7.827, 10.127, 15.432], [8.331, 7.863, 19.074], [0.764, 10.061, 19.664], [4.977, 5.898, 19.625], [10.168, 9.797, 21.358], [3.81, 7.736, 21.408], [4.965, 8.978, 15.184], [6.245, 2.664, 16.893], [6.094, 0.004, 23.697], [7.253, 4.652, 19.493], [7.766, 2.994, 18.472], [2.712, 2.155, 19.351], [5.424, 1.119, 15.636], [4.653, 7.862, 18.97], [0.946, 1.581, 18.485], [6.913, 6.336, 15.456], [7.843, 4.26, 22.805], [1.721, 8.15, 16.17], [6.374, 0.885, 21.393], [2.332, 4.904, 18.007], [4.336, 2.634, 17.555], [6.604, 2.699, 23.288], [9.235, 5.992, 22.817], [3.76, 0.887, 21.444], [3.962, 5.975, 23.328], [1.197, 8.889, 18.097], [2.636, 1.083, 23.09], [6.476, 0.841, 18.12], [7.684, 2.559, 15.325], [4.984, 8.116, 13.232], [2.743, 7.673, 18.521], [2.618, 5.36, 14.823], [10.182, 7.095, 13.579], [0.528, 10.117, 14.61], [3.647, 3.327, 14.119], [3.007, 10.16, 15.547], [1.628, 0.141, 17.25], [0.766, 5.328, 13.922], [9.862, 8.371, 15.438], [6.752, 1.033, 14.029], [8.381, 9.712, 19.849], [7.528, 4.55, 14.27], [7.904, 2.48, 12.182], [4.291, 9.888, 17.678], [9.578, 1.328, 15.773]]}, "structure_after_r2SCAN": {"cell_angstrom": [10.5, 10.5, 29.0], "elements": "O O O Si O O O Si Si Si O O O O Si O O O O O O O O O O Si Si O O O Si Si O Si O O Si O O O Si Si Si O Si O O Si O O O O O O O O Si O Si O O Si Si O Si O Si Si O Si O O O Hf O O Hf O O Hf O O O Hf O O Hf Hf Hf O O Hf Hf O O O Hf Hf O O O O O O O Hf O Hf Hf Hf O O O O O O O Hf O O Hf O O Hf O Hf O O O Hf Hf O Hf O O O O O O O O Hf Hf O O Ca O O O O Ca Ca O In Ca In O Ca O O Ca", "tags": "10011101101011011000001010011010111000100000101001110010001011000011011122122111111212222111221121222212211112121222111122112111111121211222212111111111111111111", "positions_angstrom": [[5.248, 4.356, 15.103], [8.244, 7.063, 5.303], [1.873, 1.411, 7.122], [2.207, 4.518, 10.808], [1.696, 4.405, 12.299], [2.298, 6.052, 10.252], [1.326, 9.439, 7.391], [7.4, 6.199, 10.976], [10.392, 3.029, 9.599], [7.905, 9.722, 8.598], [9.434, 4.146, 13.099], [9.821, 8.393, 6.581], [6.572, 7.549, 11.441], [2.009, 1.434, 14.113], [4.308, 3.884, 6.511], [1.212, 0.172, 11.896], [6.791, 4.915, 11.847], [9.495, 9.501, 8.928], [7.973, 9.884, 5.387], [5.726, 4.216, 5.788], [7.394, 2.097, 5.655], [3.8, 10.243, 7.616], [9.92, 1.618, 13.367], [7.485, 3.846, 7.704], [7.275, 5.835, 9.413], [7.238, 3.66, 6.092], [0.405, 1.994, 6.871], [1.388, 3.583, 9.742], [8.958, 6.544, 11.22], [1.698, 5.361, 7.858], [5.47, 5.742, 15.982], [2.68, 9.256, 8.239], [3.733, 3.966, 10.692], [1.888, 9.275, 11.385], [10.046, 2.287, 10.967], [7.784, 0.582, 7.717], [1.443, 4.853, 6.327], [3.001, 4.612, 5.817], [5.972, 3.062, 10.083], [8.394, 4.509, 5.313], [8.338, 4.94, 8.562], [3.43, 1.327, 7.512], [1.965, 6.646, 8.797], [0.536, 7.417, 8.854], [7.188, 9.131, 11.516], [4.382, 4.26, 8.115], [9.34, 4.261, 9.593], [0.031, 8.687, 7.984], [7.431, 8.528, 7.56], [2.347, 9.549, 9.816], [3.038, 8.748, 12.332], [6.249, 9.946, 12.507], [0.649, 3.451, 6.235], [0.347, 5.81, 5.524], [7.132, 9.717, 10.001], [4.195, 2.248, 6.424], [9.213, 5.822, 5.839], [9.158, 5.789, 7.466], [6.374, 3.277, 11.638], [9.852, 1.128, 5.991], [6.226, 4.984, 17.234], [0.8, 0.659, 13.388], [8.248, 0.815, 6.164], [3.086, 7.684, 8.178], [8.273, 8.459, 6.144], [10.147, 2.132, 8.267], [9.767, 7.715, 12.045], [4.482, 3.292, 9.434], [3.798, 1.894, 8.984], [9.348, 2.719, 12.346], [0.628, 8.192, 11.383], [5.39, 2.714, 12.767], [8.578, 0.929, 21.204], [4.655, 9.765, 21.905], [4.173, 6.529, 16.624], [3.381, 2.623, 23.102], [4.854, 6.086, 21.592], [8.69, 8.958, 12.12], [8.91, 7.741, 20.75], [3.279, 3.871, 18.878], [0.192, 6.177, 19.428], [-0.057, 5.641, 16.166], [9.33, 8.2, 17.518], [2.274, 7.648, 22.848], [8.33, 5.726, 18.554], [0.486, 4.299, 21.409], [4.748, 2.553, 21.562], [7.208, 0.886, 22.74], [-0.183, 6.295, 21.392], [4.662, 9.411, 19.826], [-0.044, 2.95, 17.116], [7.888, 1.193, 19.115], [2.034, 4.302, 22.711], [2.835, 9.603, 23.297], [8.178, 3.881, 20.827], [6.605, 6.784, 20.415], [9.916, 2.497, 21.669], [4.172, 0.682, 18.949], [5.454, 8.034, 22.394], [6.303, 5.873, 23.089], [3.24, 4.206, 21.066], [5.769, 4.271, 21.185], [4.824, 2.613, 19.524], [8.168, 9.407, 22.702], [0.58, 8.243, 21.939], [2.114, 6.244, 16.456], [9.828, 2.3, 19.639], [5.759, 9.842, 16.358], [-0.31, 4.838, 17.929], [7.429, 7.507, 22.263], [6.174, 8.216, 17.77], [8.577, 2.556, 23.222], [9.015, 0.731, 17.683], [0.903, 2.632, 23.274], [1.005, 6.057, 23.153], [0.558, 0.64, 21.734], [7.473, 10.191, 15.262], [7.903, 7.838, 18.85], [0.277, 9.952, 19.45], [4.575, 5.733, 19.315], [9.666, 9.736, 21.14], [3.308, 7.676, 21.19], [4.618, 9.098, 15.022], [5.93, 2.826, 16.654], [5.592, -0.057, 23.48], [6.787, 4.713, 19.27], [7.275, 3.021, 18.316], [2.386, 1.936, 18.878], [5.106, 1.28, 15.475], [4.301, 7.734, 18.689], [0.502, 1.417, 18.282], [6.398, 6.622, 14.989], [7.34, 4.199, 22.587], [1.267, 7.974, 16.013], [5.871, 0.824, 21.175], [1.806, 4.85, 17.926], [4.046, 3.248, 17.169], [6.102, 2.638, 23.07], [8.733, 5.932, 22.599], [3.258, 0.826, 21.226], [3.459, 5.914, 23.111], [0.731, 8.717, 17.926], [2.134, 1.022, 22.873], [6.034, 0.856, 17.956], [7.428, 2.648, 15.169], [4.877, 8.029, 13.224], [2.398, 7.605, 18.304], [2.36, 5.215, 14.79], [9.976, 7.049, 13.51], [0.255, 10.001, 14.353], [3.453, 3.185, 14.196], [2.535, 9.942, 15.361], [1.054, -0.053, 17.02], [0.549, 5.28, 13.84], [9.405, 8.469, 15.208], [6.459, 1.086, 13.872], [7.932, 9.682, 19.625], [7.442, 4.715, 14.214], [7.746, 2.459, 12.061], [3.864, 9.914, 17.453], [9.271, 1.388, 15.62]]}, "run_times": ["melt and quench of 2 cells with the learned potential PET-MAD, 64 runs (161 atoms): 2,178 to 7,550 s each on 4 vCPUs (AMD EPYC, Intel Xeon).", "r²SCAN relaxation, 127 runs (161 atoms): 115 to 838 s each on 16 vCPUs (AMD EPYC, Intel Xeon).", "HSE06 single point, 4 runs (161 atoms): 594 to 730 s each on 16 vCPUs (AMD EPYC)."]}